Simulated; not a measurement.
{"formula": "Ba2SrRhO6", "space_group": "Fm-3m", "property": "magnetocrystalline anisotropy and orbital moments", "method": {"name": "r²SCAN with spin–orbit coupling, in the projected form, by second variation", "program": "dft", "known_error": "Our tests hardly cover such a crystal, and so don't give its error. r²SCAN has no unique form for spins that can tilt. On 60 random magnets with small cells, in the DFT code but with older PAW data and coarser k-meshes, the spin–orbit part in its multicollinear form, which we trust less, differed from the projected form's by a median of 21%, and had the other sign for 6. In the projected form, second variation came within 10% of self-consistent runs for 56 of the 58 of those that had both."}, "notes": ["These values belong to the calculated collinear order, which may well not be the real one, and another order would have others.", "With 4d and 5d ions we have set three insulators against measurements, whose sizes are uncertain by a factor of two or three. For SrRu₂O₆ and NaOsO₃ r²SCAN gave the measured easy axis, but a smaller size, by up to about five times, or fifteen with canting left out. For (NH₄)₂ReF₆, with rubidium standing in for its ammonium, it gave about twice the size that a powder's susceptibility suggests, and the other sign.", "The anisotropy is for 0 K, and includes the dipolar energy. We haven't tested the orbital moments against measurements.", "The remaining notes are on the crystal's structure and ground state.", "r²SCAN can choose the wrong magnetic order, or give one to a crystal that really has none."], "caution": "Some of these results are doubtful; see the notes after them.", "values": {"anisotropy_constant_MJ_per_m3": 0.17, "anisotropy_energy_meV_per_magnetic_atom": 0.17, "easy_axis": "c", "direction_is_clear_of_the_known_error": null, "orbital_moments_μB": {"spins along c": {"Rh": 0.011, "O": 0.006}, "spins along a": {"Rh": 0.012, "O": 0.006}}}, "structure": {"cell": {"a": 8.545}, "sites": [["Ba", "8c", 0.25, 0.25, 0.25], ["Sr", "4a", 0, 0, 0], ["Rh", "4b", 0.5, 0.5, 0.5], ["O", "24e", 0.2759, 0, 0]], "relaxed_in": "r²SCAN", "starting_structure": "a calculated one from the Alexandria database"}, "ground_state": {"method": "r²SCAN", "program": "dft", "energy_above_hull_meV_per_atom": 10, "magnetic_order": "antiferromagnetic"}, "notes_on_the_results": {"notes": ["In the calculated order, spins are opposed in 2/3 of the Rh–Rh pairs at 6.04 Å and in none at 8.54 Å. The real crystal's pattern can be another.", "These values may be far off, even in sign, since it is an insulator whose Rh has a d orbital of the minority spin that is 54% full.", "Spin–orbit coupling is added to the collinear state by second variation. In r²SCAN the spin moments within atomic spheres are Rh ±1.29, O ±0.17 μB. Without spin–orbit coupling, and on a rough k-mesh, the gap is about 0.5 eV.", "The easy axis comes out as c. Spins at right angles to it, along a, cost 0.168 meV per magnetic atom more, so K = 0.172 MJ/m³. In our tests on insulators semilocal functionals have missed by as much as this K, so which direction is easiest is in some doubt. The order has less symmetry than the crystal, and this is for the domain whose spins are reversed by the shortest step along [011] and kept by that along [110].", "In meV per magnetic atom, the energy along a less that along c is made of +0.177 from spin–orbit coupling in second variation and −0.010 from the dipolar fields between the atoms (without a sample's shape). Half the change in each element's spin–orbit energy is Ba +0.026, Sr +0.005, Rh +0.122, O +0.011. That splits what two elements cause together equally between them, and would add up to the first part if second order were exact.", "Orbital moments are means over a site's atoms, projected on orthogonalised (Löwdin) atomic orbitals, in second variation, and positive where parallel to the atom's spin.", "The dipolar part is summed over the spin density of the run without spin–orbit coupling. It leaves out each atom's field on itself, taking an atom to be all the points that lie nearest to it.", "In its projected form, r²SCAN sees the spin density only along the direction that is being tested, so a tilt of the spins away from that direction has no exchange field.", "The finest k-mesh has 512 points, with a smearing of 0.05 eV. The directions are compared by their free energies at that smearing. The PAW data and the cutoff, of 594 eV, are the defaults of the DFT code.", "The remaining notes are on the crystal's structure and ground state.", "The crystal lies 10 meV per atom above another structure of this formula, one from Alexandria in space group P2_1/c.", "Without a U, the gap in r²SCAN of a compound with moments on an open d shell can be several times too narrow.", "The ground state leaves out spin–orbit coupling, which is strong on Rh, and can change or remove the moments, and with them the order and any gap."]}, "run_times": {"this_property": ["r²SCAN single point (20 atoms, 64 k-points, spin-polarised): 26 s on 4 vCPUs (Intel Xeon).", "NumPy and SciPy, dipolar sum over the spin density: 17 s on 4 vCPUs (Intel Xeon).", "r²SCAN single point with force-theorem magnetic anisotropy, continued from the converged state, 2 runs (20 atoms, 64 k-points, spin-polarised): 94 s and 5.2 min (512-point k-mesh for the non-self-consistent bands) on 4 vCPUs (Intel Xeon).", "Together these used 30 vCPU-minutes."]}}